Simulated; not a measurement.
{"material": "amorphous Mg₀.₉Sr₀.₁O₀.₇₃N₀.₁₈ on GaN", "family": "amorphous insulators on GaN and silicon carbide", "design": {"channel": "GaN", "host": "Mg", "guest": "Sr", "share": 0.1, "nitrogen": 0.2}, "what": "one periodic stack of amorphous Mg₀.₉Sr₀.₁O₀.₇₃N₀.₁₈ and GaN(0001), with two interfaces", "formula": "Ga120Mg63Sr7H18N134O58", "method": "Quenched from the melt with the learned potential PET-MAD, and partly relaxed in r²SCAN with the channel's inner planes held. The barriers use this stack's line-up, HSE06 edges for the channel, and dielectric-dependent PBE0 edges for the vibrating glass. The channel is two mirrored halves, whose backs are capped with hydrogen and face each other across a gap.", "check_against_measurements": {"summary": "Barriers for holes were compared with 18 photoemission values from three groups, mostly of simple oxides on GaN. A change of insulator within one group's values was 0.63 eV off, against 1.03 eV for predicting no change, but among the metal oxides alone it was hardly better than predicting no change. Barriers for electrons failed the same check (1.6 eV off, no better than no change), and oxynitrides, the interface's own dipole and the other properties are unchecked.", "properties": {"barrier for holes": {"bar": "missed, with an error in a change of 0.63 eV, where 0.5 was allowed and predicting no change gives 1.03", "least_change_taken_as_resolved": "0.65 eV"}}, "failed": {"barrier for electrons": "an error in a change of 1.63 eV, against a bar of 0.50 and 1.60 for predicting no change"}}, "known_limit": "Against 12 measured cases on GaN and SiC, ten of this method's conduction edges were within about 0.8 eV, as often high as low. MgO's was about 3 eV too low, and that of an oxide of Al and Ti 1.5 eV too high. So a change in the barrier for electrons between insulators was no better than predicting none.", "caveats": ["By our own rule, a cell is partly crystallised if its cations' strongest Bragg peak is over half a perfect crystal's. Glassy ones have 0.15 to 0.4 of it, and some lie between.", "The hybrid's gaps of these glasses can miss those of real films by about 2 eV either way. Silica's is 9.9 eV against a measured 8.9 (Afanas'ev and Stesmans, 2000), and MgO's barriers on GaN are 2.3 eV for holes and 0.1 for electrons, against a measured 1.2 and 2.8 (Supardan and colleagues, 2019)."], "why_null": "On GaN, this method put the conduction edge about 3 eV too low for MgO, and 1.5 eV too high for an oxide of Al and Ti, so it gives no barrier for electrons for insulators like those.", "against_photoemission": "This very pair wasn't compared. In the check's MgO on GaN, the insulator's conduction edge over the channel's valence edge is 2.91 eV below one group's measured value, and the barrier for holes is 1.12 eV above one group's measured value. Nitrogen moves the valence edge, and this design may miss by another amount.", "quench_ps": 13.8, "partly_crystallised": false, "strongest_bragg_peak_of_the_cations": 0.416, "barriers_ev": {"electrons": null, "holes": 0.142}, "r2scan_gap_at_one_k_point_ev": 1.648, "largest_force_left_ev_angstrom": 0.083, "structure_from_learned_potential": {"lattice_angstrom": [[9.567, 5.524, 0.0], [-9.567, 5.524, 0.0], [0.0, 0.0, 49.086]], "sites_fractional": [["Ga", 0.9906, 0.4826, 0.5714], ["Ga", 0.1672, 0.8327, 0.5714], ["Ga", 0.002, 0.0078, 0.5731], ["Ga", 0.1792, 0.3416, 0.5717], ["Ga", 0.339, 0.6715, 0.5721], ["Ga", 0.3357, 0.1677, 0.5725], ["Ga", 0.5097, 0.5086, 0.5753], ["Ga", 0.6739, 0.8485, 0.5729], ["Ga", 0.5054, 0.0095, 0.5699], ["Ga", 0.6738, 0.3366, 0.5662], ["Ga", 0.8401, 0.6736, 0.5726], ["Ga", 0.8427, 0.1888, 0.5717], ["N", 0.1613, 0.6601, 0.5602], ["N", 0.3333, 0.0009, 0.5583], ["N", 0.1724, 0.1711, 0.5592], ["N", 0.3442, 0.5071, 0.5588], ["N", 0.5017, 0.84, 0.5582], ["N", 0.5045, 0.3361, 0.5596], ["N", 0.6746, 0.6751, 0.5595], ["N", 0.8416, 0.0171, 0.559], ["N", 0.6722, 0.1715, 0.5563], ["N", 0.8375, 0.5071, 0.5581], ["N", 0.0031, 0.8396, 0.5592], ["N", 0.0144, 0.337, 0.5564], ["Ga", 0.1664, 0.6656, 0.5194], ["Ga", 0.3331, 0.0002, 0.5187], ["Ga", 0.1667, 0.1671, 0.5193], ["Ga", 0.3349, 0.5009, 0.5193], ["Ga", 0.5005, 0.8336, 0.5188], ["Ga", 0.4989, 0.3341, 0.5188], ["Ga", 0.6671, 0.6675, 0.5198], ["Ga", 0.8345, 0.0022, 0.5193], ["Ga", 0.6675, 0.1658, 0.5171], ["Ga", 0.8352, 0.5028, 0.5179], ["Ga", 0.0001, 0.8344, 0.5192], ["Ga", 0.0019, 0.3332, 0.5177], ["N", 0.0, 0.5, 0.5056], ["N", 0.1667, 0.8333, 0.5056], ["N", 0.0, 0.0, 0.5056], ["N", 0.1667, 0.3333, 0.5056], ["N", 0.3333, 0.6667, 0.5056], ["N", 0.3333, 0.1667, 0.5056], ["N", 0.5, 0.5, 0.5056], ["N", 0.6667, 0.8333, 0.5056], ["N", 0.5, 0.0, 0.5056], ["N", 0.6667, 0.3333, 0.5056], ["N", 0.8333, 0.6667, 0.5056], ["N", 0.8333, 0.1667, 0.5056], ["Ga", 0.0, 0.5, 0.4658], ["Ga", 0.1667, 0.8333, 0.4658], ["Ga", 0.0, 0.0, 0.4658], ["Ga", 0.1667, 0.3333, 0.4658], ["Ga", 0.3333, 0.6667, 0.4658], ["Ga", 0.3333, 0.1667, 0.4658], ["Ga", 0.5, 0.5, 0.4658], ["Ga", 0.6667, 0.8333, 0.4658], ["Ga", 0.5, 0.0, 0.4658], ["Ga", 0.6667, 0.3333, 0.4658], ["Ga", 0.8333, 0.6667, 0.4658], ["Ga", 0.8333, 0.1667, 0.4658], ["N", 0.1667, 0.6667, 0.4527], ["N", 0.3333, 1.0, 0.4527], ["N", 0.1667, 0.1667, 0.4527], ["N", 0.3333, 0.5, 0.4527], ["N", 0.5, 0.8333, 0.4527], ["N", 0.5, 0.3333, 0.4527], ["N", 0.6667, 0.6667, 0.4527], ["N", 0.8333, 1.0, 0.4527], ["N", 0.6667, 0.1667, 0.4527], ["N", 0.8333, 0.5, 0.4527], ["N", 0.0, 0.8333, 0.4527], ["N", 1.0, 0.3333, 0.4527], ["Ga", 0.1667, 0.6667, 0.4129], ["Ga", 0.3333, 1.0, 0.4129], ["Ga", 0.1667, 0.1667, 0.4129], ["Ga", 0.3333, 0.5, 0.4129], ["Ga", 0.5, 0.8333, 0.4129], ["Ga", 0.5, 0.3333, 0.4129], ["Ga", 0.6667, 0.6667, 0.4129], ["Ga", 0.8333, 1.0, 0.4129], ["Ga", 0.6667, 0.1667, 0.4129], ["Ga", 0.8333, 0.5, 0.4129], ["Ga", 0.0, 0.8333, 0.4129], ["Ga", 1.0, 0.3333, 0.4129], ["N", 0.0, 0.5, 0.3998], ["N", 0.1667, 0.8333, 0.3998], ["N", 0.0, 0.0, 0.3998], ["N", 0.1667, 0.3333, 0.3998], ["N", 0.3333, 0.6667, 0.3998], ["N", 0.3333, 0.1667, 0.3998], ["N", 0.5, 0.5, 0.3998], ["N", 0.6667, 0.8333, 0.3998], ["N", 0.5, 0.0, 0.3998], ["N", 0.6667, 0.3333, 0.3998], ["N", 0.8333, 0.6667, 0.3998], ["N", 0.8333, 0.1667, 0.3998], ["Ga", 0.0, 0.5, 0.36], ["Ga", 0.1667, 0.8333, 0.36], ["Ga", 0.0, 0.0, 0.36], ["Ga", 0.1667, 0.3333, 0.36], ["Ga", 0.3333, 0.6667, 0.36], ["Ga", 0.3333, 0.1667, 0.36], ["Ga", 0.5, 0.5, 0.36], ["Ga", 0.6667, 0.8333, 0.36], ["Ga", 0.5, 0.0, 0.36], ["Ga", 0.6667, 0.3333, 0.36], ["Ga", 0.8333, 0.6667, 0.36], ["Ga", 0.8333, 0.1667, 0.36], ["N", 0.1667, 0.6667, 0.3469], ["N", 0.3333, 1.0, 0.3469], ["N", 0.1667, 0.1667, 0.3469], ["N", 0.3333, 0.5, 0.3469], ["N", 0.5, 0.8333, 0.3469], ["N", 0.5, 0.3333, 0.3469], ["N", 0.6667, 0.6667, 0.3469], ["N", 0.8333, 1.0, 0.3469], ["N", 0.6667, 0.1667, 0.3469], ["N", 0.8333, 0.5, 0.3469], ["N", 0.0, 0.8333, 0.3469], ["N", 1.0, 0.3333, 0.3469], ["H", 0.3333, 1.0, 0.3261], ["H", 0.1667, 0.1667, 0.3261], ["H", 0.3333, 0.5, 0.3261], ["H", 0.5, 0.8333, 0.3261], ["H", 0.6667, 0.6667, 0.3261], ["H", 0.6667, 0.1667, 0.3261], ["H", 0.8333, 0.5, 0.3261], ["H", 0.0, 0.8333, 0.3261], ["H", 1.0, 0.3333, 0.3261], ["Ga", 0.0027, 0.4972, 0.9993], ["Ga", 0.1675, 0.8336, 0.0011], ["Ga", 0.996, 0.0019, 0.0007], ["Ga", 0.1644, 0.3287, 0.0009], ["Ga", 0.3341, 0.6629, 0.9984], ["Ga", 0.3287, 0.1616, 0.9998], ["Ga", 0.4983, 0.4935, 0.001], ["Ga", 0.6639, 0.8341, 0.0016], ["Ga", 0.4977, 0.9981, 0.0023], ["Ga", 0.6692, 0.3366, 0.9981], ["Ga", 0.8396, 0.6695, 0.9968], ["Ga", 0.8279, 0.1655, 0.0008], ["N", 0.1683, 0.6644, 0.0123], ["N", 0.3316, 0.9993, 0.0143], ["N", 0.1652, 0.1646, 0.0138], ["N", 0.3325, 0.4973, 0.0128], ["N", 0.4952, 0.8284, 0.0139], ["N", 0.4995, 0.3283, 0.0126], ["N", 0.6676, 0.6643, 0.0121], ["N", 0.8294, 0.0003, 0.014], ["N", 0.6646, 0.1694, 0.0134], ["N", 0.8367, 0.5019, 0.0118], ["N", 0.9993, 0.8344, 0.0129], ["N", 0.9982, 0.3308, 0.0132], ["Ga", 0.1672, 0.6662, 0.0525], ["Ga", 0.3329, 0.0002, 0.0534], ["Ga", 0.1668, 0.1663, 0.0532], ["Ga", 0.3334, 0.5002, 0.0528], ["Ga", 0.4989, 0.8321, 0.0532], ["Ga", 0.5002, 0.3322, 0.0526], ["Ga", 0.6677, 0.6663, 0.0523], ["Ga", 0.8332, 0.0003, 0.0533], ["Ga", 0.6667, 0.1678, 0.053], ["Ga", 0.8337, 0.5006, 0.052], ["Ga", 0.9993, 0.833, 0.0526], ["Ga", 0.9998, 0.3333, 0.0529], ["N", 0.0, 0.5, 0.0659], ["N", 0.1667, 0.8333, 0.0659], ["N", 0.0, 0.0, 0.0659], ["N", 0.1667, 0.3333, 0.0659], ["N", 0.3333, 0.6667, 0.0659], ["N", 0.3333, 0.1667, 0.0659], ["N", 0.5, 0.5, 0.0659], ["N", 0.6667, 0.8333, 0.0659], ["N", 0.5, 0.0, 0.0659], ["N", 0.6667, 0.3333, 0.0659], ["N", 0.8333, 0.6667, 0.0659], ["N", 0.8333, 0.1667, 0.0659], ["Ga", 0.0, 0.5, 0.1058], ["Ga", 0.1667, 0.8333, 0.1058], ["Ga", 0.0, 0.0, 0.1058], ["Ga", 0.1667, 0.3333, 0.1058], ["Ga", 0.3333, 0.6667, 0.1058], ["Ga", 0.3333, 0.1667, 0.1058], ["Ga", 0.5, 0.5, 0.1058], ["Ga", 0.6667, 0.8333, 0.1058], ["Ga", 0.5, 0.0, 0.1058], ["Ga", 0.6667, 0.3333, 0.1058], ["Ga", 0.8333, 0.6667, 0.1058], ["Ga", 0.8333, 0.1667, 0.1058], ["N", 0.1667, 0.6667, 0.1189], ["N", 0.3333, 1.0, 0.1189], ["N", 0.1667, 0.1667, 0.1189], ["N", 0.3333, 0.5, 0.1189], ["N", 0.5, 0.8333, 0.1189], ["N", 0.5, 0.3333, 0.1189], ["N", 0.6667, 0.6667, 0.1189], ["N", 0.8333, 1.0, 0.1189], ["N", 0.6667, 0.1667, 0.1189], ["N", 0.8333, 0.5, 0.1189], ["N", 0.0, 0.8333, 0.1189], ["N", 1.0, 0.3333, 0.1189], ["Ga", 0.1667, 0.6667, 0.1587], ["Ga", 0.3333, 1.0, 0.1587], ["Ga", 0.1667, 0.1667, 0.1587], ["Ga", 0.3333, 0.5, 0.1587], ["Ga", 0.5, 0.8333, 0.1587], ["Ga", 0.5, 0.3333, 0.1587], ["Ga", 0.6667, 0.6667, 0.1587], ["Ga", 0.8333, 1.0, 0.1587], ["Ga", 0.6667, 0.1667, 0.1587], ["Ga", 0.8333, 0.5, 0.1587], ["Ga", 0.0, 0.8333, 0.1587], ["Ga", 1.0, 0.3333, 0.1587], ["N", 0.0, 0.5, 0.1718], ["N", 0.1667, 0.8333, 0.1718], ["N", 0.0, 0.0, 0.1718], ["N", 0.1667, 0.3333, 0.1718], ["N", 0.3333, 0.6667, 0.1718], ["N", 0.3333, 0.1667, 0.1718], ["N", 0.5, 0.5, 0.1718], ["N", 0.6667, 0.8333, 0.1718], ["N", 0.5, 0.0, 0.1718], ["N", 0.6667, 0.3333, 0.1718], ["N", 0.8333, 0.6667, 0.1718], ["N", 0.8333, 0.1667, 0.1718], ["Ga", 0.0, 0.5, 0.2116], ["Ga", 0.1667, 0.8333, 0.2116], ["Ga", 0.0, 0.0, 0.2116], ["Ga", 0.1667, 0.3333, 0.2116], ["Ga", 0.3333, 0.6667, 0.2116], ["Ga", 0.3333, 0.1667, 0.2116], ["Ga", 0.5, 0.5, 0.2116], ["Ga", 0.6667, 0.8333, 0.2116], ["Ga", 0.5, 0.0, 0.2116], ["Ga", 0.6667, 0.3333, 0.2116], ["Ga", 0.8333, 0.6667, 0.2116], ["Ga", 0.8333, 0.1667, 0.2116], ["N", 0.1667, 0.6667, 0.2247], ["N", 0.3333, 1.0, 0.2247], ["N", 0.1667, 0.1667, 0.2247], ["N", 0.3333, 0.5, 0.2247], ["N", 0.5, 0.8333, 0.2247], ["N", 0.5, 0.3333, 0.2247], ["N", 0.6667, 0.6667, 0.2247], ["N", 0.8333, 1.0, 0.2247], ["N", 0.6667, 0.1667, 0.2247], ["N", 0.8333, 0.5, 0.2247], ["N", 0.0, 0.8333, 0.2247], ["N", 1.0, 0.3333, 0.2247], ["H", 0.3333, 1.0, 0.2455], ["H", 0.1667, 0.1667, 0.2455], ["H", 0.3333, 0.5, 0.2455], ["H", 0.5, 0.8333, 0.2455], ["H", 0.6667, 0.6667, 0.2455], ["H", 0.6667, 0.1667, 0.2455], ["H", 0.8333, 0.5, 0.2455], ["H", 0.0, 0.8333, 0.2455], ["H", 1.0, 0.3333, 0.2455], ["Mg", 0.363, 0.6855, 0.7228], ["Mg", 0.4984, 0.0235, 0.8388], ["O", 0.5084, 0.649, 0.8026], ["O", 0.3459, 0.68, 0.6096], ["Mg", 0.7985, 0.1076, 0.8924], ["O", 0.6884, 0.3914, 0.7245], ["Mg", 0.4519, 0.2452, 0.7974], ["Mg", 0.5392, 0.5233, 0.7786], ["Mg", 0.4886, 0.3354, 0.6306], ["O", 0.7273, 0.7458, 0.6602], ["O", 0.3537, 0.9147, 0.8665], ["O", 0.6105, 0.9589, 0.8171], ["O", 0.3334, 0.1658, 0.6104], ["O", 0.0334, 0.5205, 0.766], ["Mg", 0.0528, 0.387, 0.7906], ["Mg", 0.8398, 0.1159, 0.7332], ["Mg", 0.8832, 0.0895, 0.7839], ["O", 0.9863, 0.0118, 0.9633], ["O", 0.4957, 0.9933, 0.9654], ["Mg", 0.3422, 0.997, 0.945], ["Mg", 0.5485, 0.9861, 0.7782], ["O", 0.9616, 0.7022, 0.8022], ["O", 0.6577, 0.1086, 0.865], ["O", 0.6981, 0.0625, 0.6488], ["Mg", 0.1717, 0.5401, 0.6795], ["Mg", 0.3317, 0.47, 0.9471], ["Mg", 0.4774, 0.3022, 0.9412], ["Mg", 0.9944, 0.3075, 0.947], ["Mg", 0.9164, 0.7981, 0.8309], ["O", 0.9734, 0.1792, 0.9161], ["O", 0.8958, 0.9281, 0.8025], ["Mg", 0.5483, 0.315, 0.6879], ["Mg", 0.0236, 0.8543, 0.6277], ["O", 0.9364, 0.225, 0.8127], ["Mg", 0.6963, 0.8269, 0.7354], ["Mg", 0.6627, 0.666, 0.9562], ["N", 0.2244, 0.2067, 0.716], ["O", 0.0605, 0.3648, 0.7], ["O", 0.3152, 0.1505, 0.9622], ["N", 0.7245, 0.6766, 0.7568], ["Mg", 0.3407, 0.3319, 0.881], ["O", 0.0573, 0.5354, 0.6466], ["O", 0.8976, 0.9931, 0.711], ["Mg", 0.7224, 0.5678, 0.6664], ["O", 0.8168, 0.1682, 0.963], ["O", 0.8707, 0.03, 0.8639], ["Mg", 0.6101, 0.5379, 0.8366], ["O", 0.4408, 0.1271, 0.7038], ["O", 0.5476, 0.7798, 0.7085], ["O", 0.0142, 0.4905, 0.9608], ["Mg", 0.9306, 0.8118, 0.7743], ["Mg", 0.354, 0.5218, 0.626], ["Mg", 0.6868, 0.2055, 0.629], ["Mg", 0.2471, 0.0104, 0.8561], ["Sr", 0.804, 0.4863, 0.7764], ["Mg", 0.8694, 0.5224, 0.9452], ["Mg", 0.3486, 0.4753, 0.8208], ["O", 0.0718, 0.9662, 0.9139], ["Mg", 0.1704, 0.1795, 0.6299], ["Mg", 0.0201, 0.8633, 0.9491], ["O", 0.2082, 0.5271, 0.8128], ["Mg", 0.0248, 0.3455, 0.6297], ["N", 0.8676, 0.3346, 0.6025], ["Mg", 0.3407, 0.3834, 0.689], ["O", 0.2045, 0.1589, 0.8644], ["O", 0.0707, 0.8266, 0.8579], ["O", 0.5016, 0.4874, 0.9625], ["O", 0.7507, 0.7026, 0.8536], ["Mg", 0.677, 0.8314, 0.7944], ["O", 0.3441, 0.0573, 0.8201], ["Mg", 0.7879, 0.1077, 0.8372], ["O", 0.5241, 0.0584, 0.6065], ["Mg", 0.5019, 0.0073, 0.8969], ["N", 0.6872, 0.8705, 0.6098], ["N", 0.6485, 0.9521, 0.9141], ["O", 0.1846, 0.3532, 0.61], ["O", 0.3011, 0.5293, 0.7479], ["Mg", 0.2354, 0.3211, 0.7529], ["N", 0.3254, 0.3314, 0.7898], ["N", 0.7107, 0.9717, 0.7621], ["O", 0.3767, 0.8785, 0.6494], ["O", 0.1615, 0.3232, 0.9632], ["Mg", 0.0634, 0.0293, 0.7321], ["O", 0.0284, 0.6473, 0.9137], ["O", 0.1713, 0.8384, 0.9637], ["Mg", 0.1759, 0.6814, 0.9438], ["N", 0.4785, 0.1252, 0.7667], ["Mg", 0.0359, 0.084, 0.8879], ["O", 0.3489, 0.2603, 0.6606], ["Mg", 0.2217, 0.7169, 0.6312], ["Sr", 0.5461, 0.9844, 0.6868], ["Mg", 0.6042, 0.1988, 0.734], ["Mg", 0.811, 0.0027, 0.9441], ["Mg", 0.7118, 0.5731, 0.7218], ["Mg", 0.1457, 0.7281, 0.7518], ["Mg", 0.3385, 0.6374, 0.7831], ["Mg", 0.0828, 0.7582, 0.6918], ["Mg", 0.6889, 0.7005, 0.6209], ["Sr", 0.1193, 0.15, 0.8193], ["Mg", 0.1927, 0.7991, 0.8926], ["Mg", 0.5429, 0.6647, 0.6786], ["N", 0.844, 0.6798, 0.9574], ["O", 0.4976, 0.1513, 0.9208], ["Mg", 0.1568, 0.1619, 0.9414], ["O", 0.6558, 0.8309, 0.964], ["N", 0.6838, 0.3736, 0.6513], ["O", 0.0096, 0.0096, 0.6109], ["N", 0.1756, 0.6642, 0.7124], ["Mg", 0.5381, 0.9017, 0.6257], ["Sr", 0.8937, 0.7411, 0.8938], ["Sr", 0.1577, 0.7105, 0.824], ["Mg", 0.8957, 0.8506, 0.6834], ["O", 0.3201, 0.8049, 0.7788], ["Mg", 0.8668, 0.4959, 0.6264], ["O", 0.3427, 0.5421, 0.6676], ["O", 0.0194, 0.2379, 0.7577], ["O", 0.1729, 0.8368, 0.6093], ["O", 0.5556, 0.5009, 0.6926], ["O", 0.4362, 0.4773, 0.8552], ["Sr", 0.6207, 0.8207, 0.866], ["Mg", 0.1025, 0.4642, 0.7347], ["Mg", 0.3335, 0.1147, 0.7374], ["N", 0.521, 0.5113, 0.6132], ["Sr", 0.8564, 0.3903, 0.6917], ["Mg", 0.2625, 0.0914, 0.6834], ["Mg", 0.2931, 0.9707, 0.7827], ["O", 0.7334, 0.1708, 0.7128], ["O", 0.859, 0.6681, 0.6121], ["O", 0.3315, 0.8399, 0.9208], ["O", 0.6134, 0.4328, 0.8059], ["Mg", 0.038, 0.1844, 0.6899], ["Mg", 0.4954, 0.8408, 0.9432], ["Mg", 0.6428, 0.1564, 0.9466], ["N", 0.1321, 0.9202, 0.754], ["Mg", 0.342, 0.0012, 0.6247], ["O", 0.6792, 0.346, 0.9595], ["O", 0.3358, 0.6498, 0.9596], ["N", 0.0929, 0.9174, 0.6677], ["Mg", 0.8403, 0.02, 0.6333], ["O", 0.8714, 0.6578, 0.6947], ["O", 0.3321, 0.3364, 0.9196], ["O", 0.0122, 0.185, 0.6509]]}, "structure_after_r2scan": {"lattice_angstrom": [[9.567, 5.524, 0.0], [-9.567, 5.524, 0.0], [0.0, 0.0, 49.086]], "sites_fractional": [["Ga", 0.9904, 0.4805, 0.5716], ["Ga", 0.167, 0.8309, 0.5713], ["Ga", 0.001, 0.0047, 0.573], ["Ga", 0.1777, 0.339, 0.5716], ["Ga", 0.3379, 0.6694, 0.5721], ["Ga", 0.334, 0.1647, 0.572], ["Ga", 0.5085, 0.5066, 0.5749], ["Ga", 0.6735, 0.8447, 0.5735], ["Ga", 0.5054, 0.0074, 0.5699], ["Ga", 0.6713, 0.3345, 0.5657], ["Ga", 0.8397, 0.6705, 0.5726], ["Ga", 0.8426, 0.1874, 0.572], ["N", 0.161, 0.6585, 0.5603], ["N", 0.3333, 0.9989, 0.5582], ["N", 0.1707, 0.1687, 0.5591], ["N", 0.3426, 0.5052, 0.5588], ["N", 0.5017, 0.8377, 0.5585], ["N", 0.5024, 0.334, 0.5593], ["N", 0.6746, 0.6726, 0.5594], ["N", 0.8404, 0.0147, 0.5594], ["N", 0.6722, 0.1701, 0.5565], ["N", 0.8371, 0.504, 0.5582], ["N", 0.0026, 0.8372, 0.5592], ["N", 0.0135, 0.3353, 0.5564], ["Ga", 0.1662, 0.6651, 0.5195], ["Ga", 0.3331, 0.9999, 0.5187], ["Ga", 0.1663, 0.1668, 0.5192], ["Ga", 0.3347, 0.5007, 0.5193], ["Ga", 0.5005, 0.8333, 0.519], ["Ga", 0.4986, 0.3339, 0.5188], ["Ga", 0.6674, 0.6675, 0.5198], ["Ga", 0.8344, 0.002, 0.5196], ["Ga", 0.6675, 0.1656, 0.5172], ["Ga", 0.8353, 0.5026, 0.518], ["Ga", 1.0, 0.8342, 0.5192], ["Ga", 0.0019, 0.3331, 0.5178], ["N", 0.0, 0.5, 0.5056], ["N", 0.1667, 0.8333, 0.5056], ["N", 0.0, 0.0, 0.5056], ["N", 0.1667, 0.3333, 0.5056], ["N", 0.3333, 0.6667, 0.5056], ["N", 0.3333, 0.1667, 0.5056], ["N", 0.5, 0.5, 0.5056], ["N", 0.6667, 0.8333, 0.5056], ["N", 0.5, 0.0, 0.5056], ["N", 0.6667, 0.3333, 0.5056], ["N", 0.8333, 0.6667, 0.5056], ["N", 0.8333, 0.1667, 0.5056], ["Ga", 0.0, 0.5, 0.4658], ["Ga", 0.1667, 0.8333, 0.4658], ["Ga", 0.0, 0.0, 0.4658], ["Ga", 0.1667, 0.3333, 0.4658], ["Ga", 0.3333, 0.6667, 0.4658], ["Ga", 0.3333, 0.1667, 0.4658], ["Ga", 0.5, 0.5, 0.4658], ["Ga", 0.6667, 0.8333, 0.4658], ["Ga", 0.5, 0.0, 0.4658], ["Ga", 0.6667, 0.3333, 0.4658], ["Ga", 0.8333, 0.6667, 0.4658], ["Ga", 0.8333, 0.1667, 0.4658], ["N", 0.1667, 0.6667, 0.4527], ["N", 0.3333, 1.0, 0.4527], ["N", 0.1667, 0.1667, 0.4527], ["N", 0.3333, 0.5, 0.4527], ["N", 0.5, 0.8333, 0.4527], ["N", 0.5, 0.3333, 0.4527], ["N", 0.6667, 0.6667, 0.4527], ["N", 0.8333, 1.0, 0.4527], ["N", 0.6667, 0.1667, 0.4527], ["N", 0.8333, 0.5, 0.4527], ["N", 0.0, 0.8333, 0.4527], ["N", 1.0, 0.3333, 0.4527], ["Ga", 0.1667, 0.6667, 0.4129], ["Ga", 0.3333, 1.0, 0.4129], ["Ga", 0.1667, 0.1667, 0.4129], ["Ga", 0.3333, 0.5, 0.4129], ["Ga", 0.5, 0.8333, 0.4129], ["Ga", 0.5, 0.3333, 0.4129], ["Ga", 0.6667, 0.6667, 0.4129], ["Ga", 0.8333, 1.0, 0.4129], ["Ga", 0.6667, 0.1667, 0.4129], ["Ga", 0.8333, 0.5, 0.4129], ["Ga", 0.0, 0.8333, 0.4129], ["Ga", 1.0, 0.3333, 0.4129], ["N", 0.0, 0.5, 0.3998], ["N", 0.1667, 0.8333, 0.3998], ["N", 0.0, 0.0, 0.3998], ["N", 0.1667, 0.3333, 0.3998], ["N", 0.3333, 0.6667, 0.3998], ["N", 0.3333, 0.1667, 0.3998], ["N", 0.5, 0.5, 0.3998], ["N", 0.6667, 0.8333, 0.3998], ["N", 0.5, 0.0, 0.3998], ["N", 0.6667, 0.3333, 0.3998], ["N", 0.8333, 0.6667, 0.3998], ["N", 0.8333, 0.1667, 0.3998], ["Ga", 0.0, 0.5, 0.36], ["Ga", 0.1667, 0.8333, 0.36], ["Ga", 0.0, 0.0, 0.36], ["Ga", 0.1667, 0.3333, 0.36], ["Ga", 0.3333, 0.6667, 0.36], ["Ga", 0.3333, 0.1667, 0.36], ["Ga", 0.5, 0.5, 0.36], ["Ga", 0.6667, 0.8333, 0.36], ["Ga", 0.5, 0.0, 0.36], ["Ga", 0.6667, 0.3333, 0.36], ["Ga", 0.8333, 0.6667, 0.36], ["Ga", 0.8333, 0.1667, 0.36], ["N", 0.1667, 0.6667, 0.3469], ["N", 0.3333, 1.0, 0.3469], ["N", 0.1667, 0.1667, 0.3469], ["N", 0.3333, 0.5, 0.3469], ["N", 0.5, 0.8333, 0.3469], ["N", 0.5, 0.3333, 0.3469], ["N", 0.6667, 0.6667, 0.3469], ["N", 0.8333, 1.0, 0.3469], ["N", 0.6667, 0.1667, 0.3469], ["N", 0.8333, 0.5, 0.3469], ["N", 0.0, 0.8333, 0.3469], ["N", 1.0, 0.3333, 0.3469], ["H", 0.3333, 1.0, 0.3261], ["H", 0.1667, 0.1667, 0.3261], ["H", 0.3333, 0.5, 0.3261], ["H", 0.5, 0.8333, 0.3261], ["H", 0.6667, 0.6667, 0.3261], ["H", 0.6667, 0.1667, 0.3261], ["H", 0.8333, 0.5, 0.3261], ["H", 0.0, 0.8333, 0.3261], ["H", 1.0, 0.3333, 0.3261], ["Ga", 0.0012, 0.4963, 0.9994], ["Ga", 0.1655, 0.8328, 0.0011], ["Ga", 0.9942, 0.0017, 0.0005], ["Ga", 0.1621, 0.3275, 0.0009], ["Ga", 0.3325, 0.6623, 0.9984], ["Ga", 0.3267, 0.1606, 1.0], ["Ga", 0.4963, 0.4923, 0.001], ["Ga", 0.6622, 0.8338, 0.0017], ["Ga", 0.4959, 0.997, 0.0023], ["Ga", 0.6674, 0.3356, 0.9981], ["Ga", 0.8373, 0.6685, 0.9967], ["Ga", 0.826, 0.1646, 0.0007], ["N", 0.1668, 0.6638, 0.0123], ["N", 0.3299, 0.9983, 0.0142], ["N", 0.1636, 0.164, 0.0138], ["N", 0.3307, 0.4963, 0.0127], ["N", 0.4936, 0.8278, 0.0139], ["N", 0.4979, 0.3275, 0.0126], ["N", 0.6657, 0.6637, 0.012], ["N", 0.8281, 0.0, 0.0139], ["N", 0.6629, 0.1686, 0.0134], ["N", 0.8351, 0.5009, 0.0117], ["N", 0.9975, 0.8342, 0.0128], ["N", 0.9965, 0.3297, 0.0132], ["Ga", 0.167, 0.6661, 0.0524], ["Ga", 0.3327, 0.0001, 0.0533], ["Ga", 0.1665, 0.1662, 0.0531], ["Ga", 0.3331, 0.5001, 0.0527], ["Ga", 0.4987, 0.832, 0.0532], ["Ga", 0.5001, 0.332, 0.0526], ["Ga", 0.6675, 0.6662, 0.0523], ["Ga", 0.833, 0.0004, 0.0533], ["Ga", 0.6665, 0.1678, 0.0529], ["Ga", 0.8335, 0.5005, 0.0519], ["Ga", 0.999, 0.833, 0.0525], ["Ga", 0.9995, 0.3331, 0.0529], ["N", 0.0, 0.5, 0.0659], ["N", 0.1667, 0.8333, 0.0659], ["N", 0.0, 0.0, 0.0659], ["N", 0.1667, 0.3333, 0.0659], ["N", 0.3333, 0.6667, 0.0659], ["N", 0.3333, 0.1667, 0.0659], ["N", 0.5, 0.5, 0.0659], ["N", 0.6667, 0.8333, 0.0659], ["N", 0.5, 0.0, 0.0659], ["N", 0.6667, 0.3333, 0.0659], ["N", 0.8333, 0.6667, 0.0659], ["N", 0.8333, 0.1667, 0.0659], ["Ga", 0.0, 0.5, 0.1058], ["Ga", 0.1667, 0.8333, 0.1058], ["Ga", 0.0, 0.0, 0.1058], ["Ga", 0.1667, 0.3333, 0.1058], ["Ga", 0.3333, 0.6667, 0.1058], ["Ga", 0.3333, 0.1667, 0.1058], ["Ga", 0.5, 0.5, 0.1058], ["Ga", 0.6667, 0.8333, 0.1058], ["Ga", 0.5, 0.0, 0.1058], ["Ga", 0.6667, 0.3333, 0.1058], ["Ga", 0.8333, 0.6667, 0.1058], ["Ga", 0.8333, 0.1667, 0.1058], ["N", 0.1667, 0.6667, 0.1189], ["N", 0.3333, 1.0, 0.1189], ["N", 0.1667, 0.1667, 0.1189], ["N", 0.3333, 0.5, 0.1189], ["N", 0.5, 0.8333, 0.1189], ["N", 0.5, 0.3333, 0.1189], ["N", 0.6667, 0.6667, 0.1189], ["N", 0.8333, 1.0, 0.1189], ["N", 0.6667, 0.1667, 0.1189], ["N", 0.8333, 0.5, 0.1189], ["N", 0.0, 0.8333, 0.1189], ["N", 1.0, 0.3333, 0.1189], ["Ga", 0.1667, 0.6667, 0.1587], ["Ga", 0.3333, 1.0, 0.1587], ["Ga", 0.1667, 0.1667, 0.1587], ["Ga", 0.3333, 0.5, 0.1587], ["Ga", 0.5, 0.8333, 0.1587], ["Ga", 0.5, 0.3333, 0.1587], ["Ga", 0.6667, 0.6667, 0.1587], ["Ga", 0.8333, 1.0, 0.1587], ["Ga", 0.6667, 0.1667, 0.1587], ["Ga", 0.8333, 0.5, 0.1587], ["Ga", 0.0, 0.8333, 0.1587], ["Ga", 1.0, 0.3333, 0.1587], ["N", 0.0, 0.5, 0.1718], ["N", 0.1667, 0.8333, 0.1718], ["N", 0.0, 0.0, 0.1718], ["N", 0.1667, 0.3333, 0.1718], ["N", 0.3333, 0.6667, 0.1718], ["N", 0.3333, 0.1667, 0.1718], ["N", 0.5, 0.5, 0.1718], ["N", 0.6667, 0.8333, 0.1718], ["N", 0.5, 0.0, 0.1718], ["N", 0.6667, 0.3333, 0.1718], ["N", 0.8333, 0.6667, 0.1718], ["N", 0.8333, 0.1667, 0.1718], ["Ga", 0.0, 0.5, 0.2116], ["Ga", 0.1667, 0.8333, 0.2116], ["Ga", 0.0, 0.0, 0.2116], ["Ga", 0.1667, 0.3333, 0.2116], ["Ga", 0.3333, 0.6667, 0.2116], ["Ga", 0.3333, 0.1667, 0.2116], ["Ga", 0.5, 0.5, 0.2116], ["Ga", 0.6667, 0.8333, 0.2116], ["Ga", 0.5, 0.0, 0.2116], ["Ga", 0.6667, 0.3333, 0.2116], ["Ga", 0.8333, 0.6667, 0.2116], ["Ga", 0.8333, 0.1667, 0.2116], ["N", 0.1667, 0.6667, 0.2247], ["N", 0.3333, 1.0, 0.2247], ["N", 0.1667, 0.1667, 0.2247], ["N", 0.3333, 0.5, 0.2247], ["N", 0.5, 0.8333, 0.2247], ["N", 0.5, 0.3333, 0.2247], ["N", 0.6667, 0.6667, 0.2247], ["N", 0.8333, 1.0, 0.2247], ["N", 0.6667, 0.1667, 0.2247], ["N", 0.8333, 0.5, 0.2247], ["N", 0.0, 0.8333, 0.2247], ["N", 1.0, 0.3333, 0.2247], ["H", 0.3333, 1.0, 0.2455], ["H", 0.1667, 0.1667, 0.2455], ["H", 0.3333, 0.5, 0.2455], ["H", 0.5, 0.8333, 0.2455], ["H", 0.6667, 0.6667, 0.2455], ["H", 0.6667, 0.1667, 0.2455], ["H", 0.8333, 0.5, 0.2455], ["H", 0.0, 0.8333, 0.2455], ["H", 1.0, 0.3333, 0.2455], ["Mg", 0.3658, 0.684, 0.7248], ["Mg", 0.4939, 0.0316, 0.84], ["O", 0.5048, 0.637, 0.8031], ["O", 0.3429, 0.675, 0.6097], ["Mg", 0.7886, 0.1024, 0.8922], ["O", 0.7135, 0.3922, 0.733], ["Mg", 0.4427, 0.2319, 0.7969], ["Mg", 0.531, 0.5037, 0.7797], ["Mg", 0.486, 0.329, 0.6287], ["O", 0.7212, 0.7286, 0.6613], ["O", 0.3488, 0.9157, 0.8669], ["O", 0.6014, 0.9665, 0.8189], ["O", 0.3306, 0.1599, 0.6098], ["O", 0.0327, 0.5038, 0.7665], ["Mg", 0.0557, 0.3811, 0.7923], ["Mg", 0.8264, 0.0962, 0.7345], ["Mg", 0.8631, 0.0635, 0.7857], ["O", 0.9825, 0.011, 0.9631], ["O", 0.4916, 0.9908, 0.9655], ["Mg", 0.3376, 0.9942, 0.9452], ["Mg", 0.5408, 0.9712, 0.7799], ["O", 0.9666, 0.6914, 0.8027], ["O", 0.6565, 0.1226, 0.866], ["O", 0.6993, 0.0573, 0.649], ["Mg", 0.1714, 0.5335, 0.6799], ["Mg", 0.3271, 0.4671, 0.9473], ["Mg", 0.4726, 0.2986, 0.9414], ["Mg", 0.9895, 0.3048, 0.9469], ["Mg", 0.9136, 0.7826, 0.831], ["O", 0.9661, 0.1769, 0.9156], ["O", 0.8875, 0.907, 0.8025], ["Mg", 0.5262, 0.2895, 0.6822], ["Mg", 0.0214, 0.8475, 0.6277], ["O", 0.9269, 0.2156, 0.8116], ["Mg", 0.6964, 0.8169, 0.7337], ["Mg", 0.658, 0.6646, 0.9562], ["N", 0.2167, 0.1945, 0.7155], ["O", 0.0558, 0.3582, 0.7009], ["O", 0.3111, 0.1479, 0.9624], ["N", 0.7172, 0.6686, 0.7583], ["Mg", 0.3309, 0.324, 0.8814], ["O", 0.0577, 0.5307, 0.647], ["O", 0.8869, 0.9761, 0.7117], ["Mg", 0.72, 0.5542, 0.6682], ["O", 0.8122, 0.1653, 0.9629], ["O", 0.8598, 0.027, 0.8634], ["Mg", 0.6084, 0.5183, 0.8387], ["O", 0.4374, 0.1185, 0.7036], ["O", 0.5432, 0.7658, 0.708], ["O", 0.0108, 0.4886, 0.961], ["Mg", 0.9313, 0.7966, 0.7742], ["Mg", 0.3514, 0.5167, 0.6258], ["Mg", 0.6881, 0.1997, 0.6288], ["Mg", 0.2365, 0.0052, 0.8567], ["Sr", 0.8038, 0.467, 0.7792], ["Mg", 0.8665, 0.5209, 0.9453], ["Mg", 0.3468, 0.4645, 0.8218], ["O", 0.0692, 0.9648, 0.9136], ["Mg", 0.1689, 0.1738, 0.6294], ["Mg", 0.0157, 0.8625, 0.9492], ["O", 0.2073, 0.5195, 0.8146], ["Mg", 0.0254, 0.341, 0.6305], ["N", 0.87, 0.3298, 0.6029], ["Mg", 0.3347, 0.3676, 0.6894], ["O", 0.193, 0.1542, 0.8638], ["O", 0.0658, 0.8179, 0.859], ["O", 0.4977, 0.485, 0.9625], ["O", 0.7485, 0.6891, 0.854], ["Mg", 0.6797, 0.7918, 0.7884], ["O", 0.329, 0.0497, 0.8203], ["Mg", 0.7798, 0.1122, 0.8376], ["O", 0.5245, 0.0534, 0.6066], ["Mg", 0.4959, 0.0031, 0.8973], ["N", 0.6871, 0.8627, 0.6104], ["N", 0.6407, 0.948, 0.914], ["O", 0.1824, 0.3476, 0.6099], ["O", 0.2965, 0.5197, 0.7484], ["Mg", 0.2332, 0.3106, 0.7525], ["N", 0.3203, 0.3235, 0.7898], ["N", 0.6949, 0.9482, 0.7622], ["O", 0.3772, 0.8748, 0.6494], ["O", 0.1565, 0.3203, 0.9632], ["Mg", 0.0517, 0.0357, 0.7369], ["O", 0.0229, 0.6419, 0.914], ["O", 0.166, 0.8358, 0.9637], ["Mg", 0.1715, 0.6787, 0.9438], ["N", 0.4674, 0.1096, 0.7668], ["Mg", 0.0256, 0.0799, 0.8875], ["O", 0.3499, 0.2466, 0.6604], ["Mg", 0.2204, 0.7137, 0.6316], ["Sr", 0.5443, 0.9741, 0.6872], ["Mg", 0.598, 0.1934, 0.7349], ["Mg", 0.8046, 0.9996, 0.9439], ["Mg", 0.7083, 0.5562, 0.7244], ["Mg", 0.1425, 0.7195, 0.7527], ["Mg", 0.3358, 0.6268, 0.7842], ["Mg", 0.078, 0.7486, 0.693], ["Mg", 0.6884, 0.692, 0.6216], ["Sr", 0.1143, 0.1358, 0.817], ["Mg", 0.1847, 0.798, 0.8929], ["Mg", 0.5368, 0.6456, 0.6793], ["N", 0.8401, 0.6786, 0.9572], ["O", 0.4915, 0.1481, 0.921], ["Mg", 0.1533, 0.159, 0.9412], ["O", 0.652, 0.8296, 0.9641], ["N", 0.6799, 0.3645, 0.6508], ["O", 0.0085, 0.0048, 0.6109], ["N", 0.1793, 0.6616, 0.7129], ["Mg", 0.5382, 0.8963, 0.6259], ["Sr", 0.8869, 0.7352, 0.8947], ["Sr", 0.1638, 0.7077, 0.8259], ["Mg", 0.8917, 0.8381, 0.6844], ["O", 0.3124, 0.792, 0.7799], ["Mg", 0.866, 0.4898, 0.6268], ["O", 0.338, 0.5261, 0.6676], ["O", 0.0115, 0.1799, 0.758], ["O", 0.1732, 0.8337, 0.6092], ["O", 0.5521, 0.4794, 0.6939], ["O", 0.4349, 0.4689, 0.8562], ["Sr", 0.6201, 0.8156, 0.8608], ["Mg", 0.1069, 0.469, 0.734], ["Mg", 0.3205, 0.0917, 0.7367], ["N", 0.5181, 0.5067, 0.6128], ["Sr", 0.8494, 0.3803, 0.6945], ["Mg", 0.2477, 0.0762, 0.6838], ["Mg", 0.2841, 0.9582, 0.7832], ["O", 0.7259, 0.1584, 0.7139], ["O", 0.8588, 0.6617, 0.6118], ["O", 0.3245, 0.837, 0.9209], ["O", 0.6064, 0.4155, 0.8071], ["Mg", 0.0313, 0.1754, 0.6911], ["Mg", 0.4897, 0.8368, 0.9431], ["Mg", 0.6382, 0.1545, 0.9465], ["N", 0.1255, 0.9101, 0.7538], ["Mg", 0.3425, 0.9975, 0.6247], ["O", 0.6756, 0.3439, 0.9595], ["O", 0.3318, 0.6472, 0.9596], ["N", 0.0853, 0.9018, 0.6676], ["Mg", 0.8418, 0.0163, 0.6333], ["O", 0.8665, 0.6431, 0.6964], ["O", 0.3261, 0.3322, 0.9199], ["O", 0.0141, 0.18, 0.6516]]}, "definitions": "The barrier for holes is the channel's valence edge less the insulator's, and that for electrons is the insulator's conduction edge less the channel's. By our own rule, the glass's valence edge passes over one filled level for every 20 anions, which in oxides usually puts it 0.2 to 0.7 eV under the highest, and with nitrogen can put it further. Its conduction edge passes over up to as many empty levels that are spread over fewer than ten atoms.", "run_times": ["r²SCAN and HSE06 on the channel's crystal (4 atoms): 11 s on 16 vCPUs (Intel Xeon).", "melt, quench and vibrations of the glass with PET-MAD, 6 runs (132 atoms): 2,327 to 2,638 s each on 4 vCPUs (AMD EPYC).", "r²SCAN relaxation of the glass in the DFT code, 6 runs (132 atoms): 202 to 962 s each on 16 vCPUs (AMD EPYC, Intel Xeon).", "levels of the glass in the DFT code, once with HSE06 and twice with dielectric-dependent PBE0, 6 runs (132 atoms): 312 to 598 s each on 16 vCPUs (AMD EPYC, Intel Xeon).", "melt and quench of the insulator on the channel with PET-MAD, 10 runs (310 atoms): 748 to 3,201 s each on 16 vCPUs (AMD EPYC, Intel Xeon).", "r²SCAN relaxation of the stack in the DFT code, 10 runs (400 atoms): 369 to 1,045 s each on 16 vCPUs (AMD EPYC)."]}